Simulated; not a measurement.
{"formula": "CuSCN", "space_group": "R3m", "property": "electronic permittivity and Born charges", "method": {"name": "HSE06 perturbation theory, with the ions held, on the structure from r²SCAN", "program": "dft", "known_error": "In our tests of HSE06 on 19 crystals without moments, the electronic permittivity was typically 2% from the measured one, and at worst 35% too low."}, "notes": ["The indices and the reflectance, at normal incidence, hold well below the gap and above the vibrations, and the polarisability is by Clausius and Mossotti's relation. A single permittivity is a mean over directions, and the single index and the reflectance follow from the mean electronic permittivity. The principal indices are listed lowest first, and the birefringence is their spread.", "Tensors have x along a and y in the plane of a and b, and a Born tensor is that of the atom at its site's listed position, with a row for each direction of the field.", "The structure's stability wasn't tested in HSE06.", "The remaining notes are on the crystal's structure and ground state.", "r²SCAN puts Cu's and Ag's filled d levels too high, so such a compound's gap is typically 0.6 to 1.1 eV too narrow, and can close."], "values": {"electronic_permittivity": 4.02, "refractive_index": 2.01, "principal_refractive_indices": [1.839, 1.839, 2.302], "birefringence": 0.463, "reflectance_below_the_gap": 0.112, "electronic_polarisability_Å3_per_formula_unit": 8.13, "electronic_permittivity_tensor": [[3.38, 0, 0], [0, 3.38, 0], [0, 0, 5.3]], "born_charges_e": [{"site": "Cu", "mean": 0.67, "tensor": [[0.75, 0, 0], [0, 0.75, 0], [0, 0, 0.5]]}, {"site": "C", "mean": 0.49, "tensor": [[-0.19, 0, 0], [0, -0.19, 0], [0, 0, 1.85]]}, {"site": "N", "mean": -0.66, "tensor": [[-0.33, 0, 0], [0, -0.33, 0], [0, 0, -1.32]]}, {"site": "S", "mean": -0.5, "tensor": [[-0.23, 0, 0], [0, -0.23, 0], [0, 0, -1.03]]}]}, "structure": {"cell": {"a": 3.788, "c": 16.378}, "sites": [["Cu", "3a", 0, 0, 0], ["C", "3a", 0, 0, 0.1861], ["N", "3a", 0, 0, 0.115], ["S", "3a", 0, 0, 0.2876]], "relaxed_in": "r²SCAN", "starting_structure": "a calculated one from the Materials Project"}, "ground_state": {"method": "r²SCAN", "program": "dft", "energy_above_hull_meV_per_atom": 286, "magnetic_order": "none"}, "run_times": {"this_property": ["HSE06 single point (4 atoms, 108 k-points): 9 s on 16 vCPUs (AMD EPYC).", "HSE06 DFPT permittivity and Born charges with their ground state (4 atoms, 108 k-points, 144-point k-mesh for the field's response in a reduced basis, 48-point k-mesh for the exact exchange in that response): 5.7 min on 16 vCPUs (AMD EPYC).", "Together these used 94 vCPU-minutes."]}}